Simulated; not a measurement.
{"formula": "Ba2BiScO6", "space_group": "Fm-3m", "property": "elastic stiffness", "method": {"name": "r²SCAN, from the stresses under strains of about 1% with the atoms relaxed, at 0 K", "program": "dft", "known_error": "In our tests of r²SCAN on semiconductors and insulators without moments, the bulk modulus was typically 6% from the measured one (167 crystals), and the shear modulus 4%, mostly too high (57)."}, "notes": ["The constants are the independent ones, in Voigt's notation.", "The first three moduli are a polycrystal's, as Hill's means of Reuss's and Voigt's bounds, and they give the sound speeds and the Debye temperature. The hydrostatic bulk modulus is a single crystal's, in the limit of zero pressure. The minimum conductivity is Cahill's estimate of what vibrations alone would carry in the same solid fully disordered, at high temperature, and isn't the crystal's.", "An elastically stable crystal can still have unstable vibrations.", "The values leave out spin–orbit coupling.", "The remaining notes are on the crystal's structure and ground state.", "The gap in r²SCAN is typically 20 to 30% too narrow, by our tests."], "values": {"bulk_modulus_GPa": 138, "shear_modulus_GPa": 88.6, "young_modulus_GPa": 219, "poisson_ratio": 0.24, "elastically_stable": true, "elastic_constants_GPa": {"C11": 259, "C12": 77.1, "C44": 87.0}, "density_g_per_cm3": 7.04, "hydrostatic_bulk_modulus_GPa": 138, "bulk_modulus_bounds_GPa": [138, 138], "shear_modulus_bounds_GPa": [88.5, 88.7], "universal_anisotropy_index": 0.01, "bulk_over_shear_modulus": 1.56, "young_moduli_along_x_y_z_GPa": [224, 224, 224], "linear_compressibilities_along_x_y_z_per_TPa": [2.42, 2.42, 2.42], "longitudinal_sound_speed_km_per_s": 6.03, "transverse_sound_speed_km_per_s": 3.55, "mean_sound_speed_km_per_s": 3.93, "debye_temperature_K": 477, "minimum_lattice_thermal_conductivity_W_per_m_K": 1.2}, "structure": {"cell": {"a": 8.383}, "sites": [["Ba", "8c", 0.25, 0.25, 0.25], ["Bi", "4a", 0, 0, 0], ["Sc", "4b", 0.5, 0.5, 0.5], ["O", "24e", 0.2499, 0, 0]], "relaxed_in": "r²SCAN", "starting_structure": "a calculated one from the Alexandria database"}, "ground_state": {"method": "r²SCAN", "program": "dft", "energy_above_hull_meV_per_atom": 0, "magnetic_order": "none"}, "run_times": {"this_property": ["r²SCAN relaxation in a fixed cell for the elastic constants, 2 runs (10 atoms, 5×5×5 k-mesh): 23 s (3 steps) and 26 s (4 steps) on 4 vCPUs (AMD EPYC)."]}}